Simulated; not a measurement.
{"formula": "Ca4Si2O7F2", "space_group": "P2_1/c", "property": "orbital make-up of the electronic states", "method": {"name": "r²SCAN, with Löwdin's projections of the states", "program": "our DFT code", "known_error": "In our tests on 61 crystals, our DFT code and VASP agreed within 0.05 eV on a centre and 1 point on a share nine times in ten, but another choice of orbitals often changes a share by 10 to 60% of itself, and typically moves a centre by 0.1 eV, or by 0.3 for an early metal's d and 0.7 for a metal's p."}, "notes": ["Our DFT code projects the states on free atoms' orbitals, made orthogonal by Löwdin's method, and our own script averages over energy, so counts and shares are approximate.", "A shell's centre is the mean energy of the middle 80% of its filled states, over all its element's atoms, and its marks are the means around their 10% and 90% points. Its count includes its share of the bonds, so a formally empty shell has one too.", "What a shell has below the lowest energy that is counted, as in the 2s bands of N, O and F, is left out, so its count can be short.", "Energies are from the valence-band top, and states are counted down to −12 eV. A shell may have gaps between its marks, so its centre is a mean and needn't be a level. Weight in a distant band can pull a mark far out, and the centre too.", "The shares of the highest filled and the lowest empty state are means over any states that are degenerate with them. Those within 0.3 eV can differ, since a flatter band nearby can outweigh that state.", "The empty d shell of Ca is projected on for the shares, and not for the counts.", "The d shell of Ca is wide enough to take in part of the neighbours' states, so its weight in the filled states can be too high.", "The remaining notes are on the crystal's structure and ground state.", "The gap in r²SCAN is typically 20 to 30% too narrow, by our tests."], "caution": "Some of these results are doubtful; see the notes after them.", "structure": {"cell": {"a": 7.524, "b": 10.527, "c": 10.88, "beta": 109.5}, "sites": [["Ca", "4e", 0.0296, 0.0847, 0.3159], ["Ca", "4e", 0.1639, 0.6326, 0.586], ["Ca", "4e", 0.3298, 0.1351, 0.9239], ["Ca", "4e", 0.4703, 0.5964, 0.2007], ["Si", "4e", 0.227, 0.194, 0.6326], ["Si", "4e", 0.3477, 0.6918, 0.8778], ["O", "4e", 0.0887, 0.2358, 0.4904], ["O", "4e", 0.2184, 0.0467, 0.67], ["O", "4e", 0.2291, 0.2187, 0.2559], ["O", "4e", 0.2209, 0.7195, 0.2599], ["O", "4e", 0.3024, 0.5447, 0.8374], ["O", "4e", 0.3612, 0.7324, 0.0242], ["O", "4e", 0.4363, 0.2292, 0.6209], ["F", "4e", 0.0748, -0.0005, 0.8968], ["F", "4e", 0.4274, 0.505, 0.6003]], "relaxed_in": "r²SCAN", "starting_structure": "a measured one from the Crystallography Open Database"}, "values": {"filled_shells": {"Si 3p": {"electrons_per_atom": 0.9, "centre_eV": -3.36, "lower_mark_eV": -5.7, "upper_mark_eV": -1.6}, "O 2p": {"electrons_per_atom": 5.3, "centre_eV": -1.88, "lower_mark_eV": -4.5, "upper_mark_eV": -0.3}, "F 2p": {"electrons_per_atom": 5.8, "centre_eV": -3.52, "lower_mark_eV": -4.1, "upper_mark_eV": -2.9}}, "shares_within_0.3_eV_of_the_valence_band_top_percent": {"O 2p": 94, "Ca 3d": 3, "F 2p": 1, "the rest": 2}, "shares_within_0.3_eV_of_the_conduction_band_bottom_percent": {"Ca 3d": 8, "O 2p": 3, "Si 3p": 2, "the rest": 86}, "shares_of_the_highest_filled_state_percent": {"O 2p": 96, "Ca 3d": 3, "the rest": 1}, "shares_of_the_lowest_empty_state_percent": {"Ca 3d": 6, "Si 3p": 2, "O 2p": 2, "the rest": 90}}, "ground_state": {"method": "r²SCAN", "program": "our DFT code", "energy_above_hull_meV_per_atom": 0, "magnetic_order": "none"}, "notes_on_the_results": {"notes": ["The rest of the states lies in shells that aren't named, such as most elements' outer s, or in no orbital, as between the atoms. At the conduction-band bottom it is so large that the named shells are a poor description. Most metals' empty p shells aren't projected on, so their neighbours' counts and shares take in part of that weight."]}, "run_times": {"this_property": ["Our DFT code, r²SCAN single point with density of states, 2 runs (60 atoms, 36 k-points, 288-point k-mesh for the density of states): 4.9 to 5.5 min each on 16 vCPUs (AMD EPYC).", "Of these, the runs added for the analysis of the shells (methods run: r²SCAN) used 87 vCPU-minutes.", "Of these, the runs added for the analysis of the band edges (methods run: r²SCAN) used 78 vCPU-minutes.", "A calculation may also rest on runs that weren't added for it."]}}